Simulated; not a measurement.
{"what": "the N 1s and Si 2p XPS lines at a defect", "defect": "interstitial H", "place": "5.4 Å into the amorphous Si₃N₄ from interface 2, the N face, (000-1), of Al₀.₂₅Ga₀.₇₅N under Si₃N₄", "stack": "Si₃N₄ on the polar faces of Al₀.₂₅Ga₀.₇₅N", "series": ["XPS lines: interstitial H in a stack of Si₃N₄ on the polar faces of Al₀.₂₅Ga₀.₇₅N, by its depth at interface 1, the metal face, (0001), of Al₀.₂₅Ga₀.₇₅N under Si₃N₄"], "model": "The clean cell has 292 atoms and is 11.5 × 11.5 Å in the plane. It repeats 12 Å of Al₀.₂₅Ga₀.₇₅N and 11 Å of amorphous Si₃N₄, with no vacuum. In the plane the Al₀.₂₅Ga₀.₇₅N has r²SCAN's lattice constant of GaN (a = 3.184 Å). About a quarter of each plane's cations are Al, at random, but its band edges are an ordered alloy's. The film is one small network of about 3.0 g/cm³, which stands in for the glass. 10% of its atoms are H, which its band edges and permittivity leave out. Interface 1 has ten Ga–N and three Al–N bonds to the film. Interface 2 has seven N–Si bonds to the film, with three threefold N atoms left unbonded to it. Both faces' bonding was chosen by counting electrons, to fill every bond and to offset the crystal's polarisation. In r²SCAN the highest filled level, which lies mostly on N in the film, is 0.5 eV over the channel's valence edge. The cell has one twofold N atom, five fourfold N atoms and one fivefold Si atom. The cell has the bonds of a model of Si₃N₄ on the polar faces of GaN. That is one of 48 networks that were annealed by switching bonds under a model of springs, with 21 H atoms on chosen sorts of site. The learned potential PET-MAD relaxed the lowest, and r²SCAN chose among eight for a low energy, a clean gap, a small field in the channel and a usual density. The cell was aged until 47 anneals and pushes with PET-MAD proposed nothing that r²SCAN put 0.01 eV lower. r²SCAN then relaxed its atoms and its period. A real interface has many local structures, and this is only one.", "method": "XPS binding energies by ΔSCF in VASP 6.6.1, with plane waves to 420 eV and PAW potentials, in the screened hybrid HSE06, the meta-GGA r²SCAN and the GGA PBEsol, each self-consistent. A binding energy is the total energy with one core electron taken from one atom, less the ground state's, with the atoms held. The valence electrons relax about the hole. The hole is spherical and has no spin, and the other core electrons are frozen, so there are no multiplets, spin–orbit splittings, satellites or widths. The structures were relaxed beforehand in our DFT code's HSE06. The runs have the one k-point (¼, ¼, ¼). The electron leaves the cell, and the hole's periodic images are removed by this study's own solution of Komsa and Pasquarello's model, with the layers' calculated optical permittivities. That leaves a lone hole at its nearest interface, with the thick layer on each side going on for ever, and with any layer of under 8.5 Å between them as it is. No layer has free carriers. The defect has the lowest form that a search found near its site, from starts that were built by rule or proposed by learned potentials. It's named as it was built, and its bonds show what it became. Only a few of the added and near atoms have a hole. Most near ones were picked for a bond to an added atom or for the largest change of their potential in our DFT code, so they aren't typical. Each charge has the spin that a search for lower electronic states found in our DFT code, and keeps it with the hole. Of the charges that stayed at the defect, those given are up to three that HSE06 has lowest as the Fermi level crosses the gap of Al₀.₂₅Ga₀.₇₅N, with the one at its top, and the neutral one of a bare O vacancy. None under −4 was tried, and those over +4 only for some impurities and added protons. The defect's own images are removed by that model too, with static permittivities, and its cell is lined up with the clean stack at the far atoms. The PAW files are Al_GW, Ga_d, H, N and Si_GW. VASP's warning from BRMIX comes once, as a charged cell's run starts from neutral atoms' densities, and is harmless there. Where mixing didn't settle, a run went on by direct minimisation, and any error from FEXCP is that first try's.", "known_errors": "Against measurements, this study's HSE06 values (r²SCAN's at metals) were off on average by 0.32 eV (28.4%) in 55 shifts of atoms at interfaces or defects (with the right sign in 50 of the 51 of 0.3 eV or more), 0.33 eV (12.1%) in 16 shifts between layers (with the right sign in 16 of the 16 of 0.3 eV or more) and 0.42 eV (42% of a typical shift of 1 eV) in 38 lines counted from another element's or from a metal's Fermi level. Our marks are 25% with nine right signs in ten for each of the first two groups, and 0.5 eV for the third. By those, the first misses. Without GeO₂'s values, whose miss led us to change Ge's PAW file, the first group was 0.29 eV (26.6%) off, and the first misses. 49 more measured values have no calculated one. A measured peak's assignment to a bonding is itself often inferred, and some were measured on another shell, as Ga's and Ge's 3d. Of the shifts in the first two groups, Si's 36 were 0.20 eV (10.8%) off. As a test of the frozen core, HSE06's shifts between gas molecules were set against all-electron ΔSCF in PySCF: N 1s was, on average over 5 shifts, 0.07 eV (2%) off; Si 2p was, on average over 5 shifts, 0.26 eV (12%) too large. In r²SCAN, a cell of twice the area moved six shifts in three clean stacks by up to 0.04 eV (4% of a shift of 1 eV), and a 4 × 4 mesh of k-points by up to 0.01. A shift between two layers includes this model's interface dipole. Its error can only be judged from the band offsets, which have the functional's own error too. In our DFT code's HSE06 its barrier for holes from Al₀.₂₅Ga₀.₇₅N into amorphous Si₃N₄, at its (0001) face, is 0.83 eV (19% of the latter layer's calculated gap) under one laboratory's measurement. Over this study's defects the size checks average 0.02, 0.03 and 0.07 eV at charges 0, ±1 and ±2 (about 9, 3 and 6% of the initial-state changes), though far-reaching forms have none. At ±3 and ±4, where few have one, the correction for the defect's images averages 0.4 eV (25%). No higher charge has one, so those are the least sure. ", "notes": ["With the defect in charge −1, 8 bonds beyond the defect's own atoms have formed or broken, so the changes include a rearrangement of the stack."], "conventions": "A shift is positive where the binding energy is higher, and counts from a layer's mean line in the clean stack: N 1s from that of the Al₀.₂₅Ga₀.₇₅N and Si 2p from that of the amorphous Si₃N₄. A mean line is that of the layer's regular inner atoms, with their mean initial state and the mean screening of up to three of them. A shift's initial-state part is that of the core's Kohn–Sham level in the ground state, and its final-state part is the rest, which comes from how the hole is screened. Each binding energy is calculated as a difference from the same line in a gas, and put on an absolute scale by the measured N 1s at 405.56 eV in NH₃ (as given in Huang, J. Chem. Theory Comput., 20, 7990, 2024) and Si 2p at 107.3 eV in SiH₄ (as given in Ozaki, arXiv:1607.05544, 2016). A shift uses no measured value. The valence edge of Al₀.₂₅Ga₀.₇₅N is its bulk's, at the layer's middle in the clean stack, in each functional's own bands, and a crystal's includes spin–orbit coupling. Its distance from this cell's last filled level is our DFT code's, with r²SCAN's for PBEsol. A measurement from the Fermi level is higher by that level's height over the edge. An IAO charge is an atom's charge in our DFT code's intrinsic atomic orbitals, in HSE06, without the hole. Atoms keep their numbers in the clean stack. A depth counts from the plane that divides two layers, which an interface's own atoms can lie on either side of. Interface 1 is the metal face, (0001), of Al₀.₂₅Ga₀.₇₅N under Si₃N₄. Interface 2 is the N face, (000-1), of Al₀.₂₅Ga₀.₇₅N under Si₃N₄. Added atoms follow the last. A change is an atom's binding energy with the defect, less its own in the clean stack. Places in Å count from the defect's centre, with z across the layers. A size check is what a cell of twice the area, relaxed again, would add to a line's initial-state part, going by the potential at that atom in our DFT code's HSE06. The values don't include it.", "mean_lines_of_the_clean_stack": [{"line": "N 1s", "layer": "Al₀.₂₅Ga₀.₇₅N", "inner_atoms": 45, "of_which_a_hole_counts_in_the_mean": 1, "shift_eV": "the zero", "N 1s binding energy from the valence edge of Al₀.₂₅Ga₀.₇₅N, eV": {"HSE06": 395.01, "r²SCAN": 395.48, "PBEsol": 395.91}, "standard_deviation_of_their_initial_state_shifts_in_PBEsol_eV": 0.23, "slope_of_the_layer's_initial_state_shifts_along_z_in_PBEsol_eV_per_nm": -0.14, "part of the line that is screening by the other layers, in the continuum model, eV": 0.01}, {"line": "Si 2p", "layer": "amorphous Si₃N₄", "inner_atoms": 28, "of_which_a_hole_counts_in_the_mean": 3, "shift_eV": "the zero", "Si 2p binding energy from the valence edge of Al₀.₂₅Ga₀.₇₅N, eV": {"HSE06": 99.85, "r²SCAN": 100.35, "PBEsol": 100.45}, "standard_deviation_of_their_initial_state_shifts_in_PBEsol_eV": 0.46, "slope_of_the_layer's_initial_state_shifts_along_z_in_PBEsol_eV_per_nm": 0.28, "part of the line that is screening by the other layers, in the continuum model, eV": -0.02}, {"line": "N 1s", "layer": "amorphous Si₃N₄", "inner_atoms": 38, "of_which_a_hole_counts_in_the_mean": 3, "shift_eV": {"HSE06": 0.16, "r²SCAN": 0.19, "PBEsol": 0.14}, "N 1s binding energy from the valence edge of Al₀.₂₅Ga₀.₇₅N, eV": {"HSE06": 395.16, "r²SCAN": 395.67, "PBEsol": 396.05}, "standard_deviation_of_their_initial_state_shifts_in_PBEsol_eV": 0.32, "slope_of_the_layer's_initial_state_shifts_along_z_in_PBEsol_eV_per_nm": 0.28, "part of the line that is screening by the other layers, in the continuum model, eV": -0.02}], "the_same_atoms_in_the_clean_stack": [{"atom": "N268", "place": "4.0 Å into the amorphous Si₃N₄ from interface 2", "bonds_angstrom": {"Si220": 1.675, "Si223": 1.818, "Si222": 1.881}, "bond_angles_degrees": [104, 107, 142], "iao_charge": -1.09, "N 1s shift, eV": {"HSE06": -0.37, "r²SCAN": -0.34, "PBEsol": -0.35}, "parts_of_PBEsol's_shift_eV": {"initial_state": -0.78, "final_state": 0.43}}, {"atom": "Si205", "place": "5.1 Å into the amorphous Si₃N₄ from interface 1", "bonds_angstrom": {"N285": 1.651, "N267": 1.783, "N265": 1.811, "N269": 1.846}, "iao_charge": 1.47, "Si 2p shift, eV": {"HSE06": 0.31, "r²SCAN": 0.28, "PBEsol": 0.27}, "parts_of_PBEsol's_shift_eV": {"initial_state": 0.35, "final_state": -0.08}}, {"atom": "N250", "place": "3.8 Å into the amorphous Si₃N₄ from interface 2", "bonds_angstrom": {"Si195": 1.648, "Si232": 1.701, "Si220": 1.702}, "bond_angles_degrees": [118, 120, 123], "iao_charge": -1.16, "N 1s shift, eV": {"HSE06": -0.19, "r²SCAN": -0.15, "PBEsol": -0.16}, "parts_of_PBEsol's_shift_eV": {"initial_state": -0.99, "final_state": 0.83}}], "with_the_defect": [{"charge": "+1", "net_spin_moment_mu_B": 0, "Fermi levels at which our DFT code's HSE06 has it lowest of the charges that stayed at the defect, in eV over the valence edge of Al₀.₂₅Ga₀.₇₅N where that layer comes nearest, in a gap of 3.72 eV": [0.0, 3.36], "place": "4.7 Å into the amorphous Si₃N₄ from interface 2", "new_bonds_angstrom": {"Si223–N250": 1.99, "N268–H293": 1.0}, "broken_bonds_angstrom": {"Si222–N237": 2.31, "Si223–N268": 3.14}, "atoms_with_a_hole": [{"atom": "N268", "which": "bonded to the added H", "place": "3.9 Å into the amorphous Si₃N₄ from interface 2", "bonds_angstrom": {"H293": 1.0, "Si220": 1.671, "Si222": 1.731}, "bond_angles_degrees": [118, 118, 119], "iao_charge": -1.03, "N 1s shift, eV": {"HSE06": 0.4, "r²SCAN": 0.45, "PBEsol": 0.35}, "parts_of_PBEsol's_shift_eV": {"initial_state": -0.56, "final_state": 0.91}, "change_eV": {"HSE06": 0.77, "r²SCAN": 0.79, "PBEsol": 0.7}, "parts_of_PBEsol's_change_eV": {"initial_state": 0.22, "final_state": 0.48}, "size_check_eV": 0.01}, {"atom": "Si205", "which": "3.3 Å from the defect's centre", "place": "5.1 Å into the amorphous Si₃N₄ from interface 1", "bonds_angstrom": {"N285": 1.65, "N267": 1.784, "N265": 1.832, "N269": 1.857}, "iao_charge": 1.48, "Si 2p shift, eV": {"HSE06": 0.69, "r²SCAN": 0.65, "PBEsol": 0.62}, "parts_of_PBEsol's_shift_eV": {"initial_state": 0.72, "final_state": -0.1}, "change_eV": {"HSE06": 0.39, "r²SCAN": 0.37, "PBEsol": 0.36}, "parts_of_PBEsol's_change_eV": {"initial_state": 0.37, "final_state": -0.01}, "size_check_eV": -0.02}, {"atom": "N250", "which": "2.8 Å from the defect's centre", "place": "4.2 Å into the amorphous Si₃N₄ from interface 2", "bonds_angstrom": {"Si195": 1.75, "Si220": 1.763, "Si232": 1.818, "Si223": 1.99}, "iao_charge": -1.03, "N 1s shift, eV": {"HSE06": 1.96, "r²SCAN": 1.95, "PBEsol": 1.8}, "parts_of_PBEsol's_shift_eV": {"initial_state": 1.18, "final_state": 0.62}, "change_eV": {"HSE06": 2.15, "r²SCAN": 2.1, "PBEsol": 1.96}, "parts_of_PBEsol's_change_eV": {"initial_state": 2.17, "final_state": -0.21}, "size_check_eV": 0.01}], "near_atoms_angstrom": {"H293": [0.0, 0.0, 0.0], "N268": [-0.6, -0.14, 0.79], "N270": [1.37, 0.83, -0.95], "N267": [-0.58, -1.24, -1.79], "Si220": [-1.37, 1.19, 1.44], "Si222": [-0.28, -1.5, 1.81], "Si217": [0.43, 0.06, -2.38], "N237": [1.88, -1.12, 1.11], "Si228": [2.5, -0.43, -0.3], "Si223": [0.83, 2.4, -0.38], "N250": [-0.94, 2.62, 0.5], "N247": [2.2, -2.01, -1.09], "Si212": [1.69, -2.7, 0.48], "N271": [0.1, -3.06, 1.1], "Si205": [-2.3, -1.69, -1.66], "N265": [-2.67, -2.04, 0.1], "N292": [-3.04, 0.91, 1.24]}, "PBEsol's initial-state changes of the near atoms' lines, with no hole, eV": {"N268 1s": 0.22, "N270 1s": 1.27, "N267 1s": 0.37, "Si220 2p": 1.05, "Si222 2p": -0.14, "Si217 2p": 0.45, "N237 1s": -0.19, "Si228 2p": 0.68, "Si223 2p": 0.71, "N250 1s": 2.17, "N247 1s": 0.4, "Si212 2p": 0.41, "N271 1s": 0.46, "Si205 2p": 0.37, "N265 1s": 0.3, "N292 1s": 0.45}}, {"charge": "−1", "net_spin_moment_mu_B": 0, "Fermi levels at which our DFT code's HSE06 has it lowest of the charges that stayed at the defect, in eV over the valence edge of Al₀.₂₅Ga₀.₇₅N where that layer comes nearest, in a gap of 3.72 eV": [3.37, 3.72], "place": "5.4 Å into the amorphous Si₃N₄ from interface 2", "new_bonds_angstrom": {"Si205–H293": 1.42, "Si223–N250": 1.97, "Si227–N283": 1.83, "Si234–N269": 1.72}, "broken_bonds_angstrom": {"Si205–N269": 3.26, "Si222–N237": 2.44, "Si223–N268": 3.02, "Si227–N271": 2.53, "Si234–N283": 2.68}, "atoms_with_a_hole": [{"atom": "N268", "which": "2.4 Å from the defect's centre", "place": "3.9 Å into the amorphous Si₃N₄ from interface 2", "bonds_angstrom": {"Si220": 1.617, "Si222": 1.688}, "bond_angles_degrees": [117], "iao_charge": -1.22, "N 1s shift, eV": {"HSE06": -2.62, "r²SCAN": -2.57, "PBEsol": -2.42}, "parts_of_PBEsol's_shift_eV": {"initial_state": -2.81, "final_state": 0.39}, "change_eV": {"HSE06": -2.26, "r²SCAN": -2.23, "PBEsol": -2.07}, "parts_of_PBEsol's_change_eV": {"initial_state": -2.03, "final_state": -0.04}}, {"atom": "Si205", "which": "bonded to the added H", "place": "5.7 Å into the amorphous Si₃N₄ from interface 1", "bonds_angstrom": {"H293": 1.421, "N285": 1.751, "N267": 1.759, "N265": 1.776}, "iao_charge": 1.25, "Si 2p shift, eV": {"HSE06": -1.08, "r²SCAN": -1.07, "PBEsol": -1.01}, "parts_of_PBEsol's_shift_eV": {"initial_state": -0.99, "final_state": -0.02}, "change_eV": {"HSE06": -1.39, "r²SCAN": -1.35, "PBEsol": -1.28}, "parts_of_PBEsol's_change_eV": {"initial_state": -1.35, "final_state": 0.07}}, {"atom": "N250", "which": "3.0 Å from the defect's centre", "place": "4.1 Å into the amorphous Si₃N₄ from interface 2", "bonds_angstrom": {"Si195": 1.734, "Si220": 1.776, "Si232": 1.814, "Si223": 1.972}, "iao_charge": -1.04, "N 1s shift, eV": {"HSE06": 1.04, "r²SCAN": 1.06, "PBEsol": 0.97}, "parts_of_PBEsol's_shift_eV": {"initial_state": 0.34, "final_state": 0.63}, "change_eV": {"HSE06": 1.23, "r²SCAN": 1.21, "PBEsol": 1.12}, "parts_of_PBEsol's_change_eV": {"initial_state": 1.33, "final_state": -0.21}}], "near_atoms_angstrom": {"H293": [0.0, 0.0, 0.0], "Si205": [0.17, -1.35, -0.39], "H182": [-1.12, 1.29, -0.35], "N181": [-0.41, 1.94, -0.68], "N292": [-0.68, 0.61, 2.08], "N268": [1.82, -0.41, 1.51], "N285": [-1.03, -1.49, -1.66], "N265": [-0.33, -2.29, 1.03], "Si220": [1.03, 0.84, 2.17], "N267": [1.75, -1.46, -1.16], "Si216": [-0.75, -1.13, 2.3], "Si203": [0.23, 1.63, -2.24], "N277": [-2.85, 0.55, -0.53], "N250": [1.37, 2.33, 1.26], "Si197": [-2.64, -1.08, -1.23], "Si232": [-0.04, 3.11, 0.44], "Si217": [2.86, -0.17, -1.6]}, "PBEsol's initial-state changes of the near atoms' lines, with no hole, eV": {"Si205 2p": -1.35, "N181 1s": -0.42, "N292 1s": -0.48, "N268 1s": -2.03, "N285 1s": -0.48, "N265 1s": -0.71, "Si220 2p": -0.39, "N267 1s": -0.25, "Si216 2p": -0.51, "Si203 2p": -0.22, "N277 1s": -0.18, "N250 1s": 1.33, "Si197 2p": -0.41, "Si232 2p": -0.09, "Si217 2p": -0.22}}], "agreement_of_the_functionals_on_the_changes": {"margin": 0.1, "all methods": {"on_each_atom's_sign": {"agree": 6, "disagree": 0}, "on_each_pair's_order": {"agree": 15, "disagree": 0}}, "r²SCAN against HSE06": {"on_each_atom's_sign": {"agree": 6, "disagree": 0}, "on_each_pair's_order": {"agree": 15, "disagree": 0}, "mean_difference": 0.0, "mean_absolute_difference_as_percent_of_the_mean_size": 2.2, "mean_absolute_difference_in_changes_between_atoms_as_percent_of_their_mean_size": 2.1}, "PBEsol against HSE06": {"on_each_atom's_sign": {"agree": 6, "disagree": 0}, "on_each_pair's_order": {"agree": 15, "disagree": 0}, "mean_difference": -0.0167, "mean_absolute_difference_as_percent_of_the_mean_size": 8.5, "mean_absolute_difference_in_changes_between_atoms_as_percent_of_their_mean_size": 8.6}}, "median minutes for one hole on 32 CPUs, with each functional starting from the last one's orbitals": {"PBEsol": 4.7, "r²SCAN": 5.2, "HSE06": 40.4}, "run_times": ["single points of the ground state in VASP, in PBEsol, then r²SCAN, then HSE06, 3 runs (292 to 293 atoms): 3,567 to 5,133 s each on 32 vCPUs (AMD EPYC, Intel Xeon).", "single points with a core hole in VASP, in PBEsol, then r²SCAN, then HSE06, 15 runs (292 to 293 atoms): 1,637 to 3,864 s each on 32 vCPUs (AMD EPYC, Intel Xeon)."]}